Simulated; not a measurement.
{"formula": "YCo2GeSi", "space_group": "I4mm", "property": "relaxed structure and formation energy", "method": {"name": "r²SCAN", "program": "dft", "known_error": "On alloys and other crystals with few anions or none in our tests, it missed measured formation enthalpies by 0.05 eV per atom and volumes by 1.5% on average. Its competing phases and elements may have used one too. Put on one zero, their energies agreed within 0.13 meV per atom in nine of ten, but about one magnetic run in fifty ended in another state."}, "notes": ["A learned potential took the relaxation's first steps, and DFT finished it. No distortion of lower symmetry was looked for, except any that an order of spins or orbitals brings, so the crystal may be unstable against one.", "The hull is built from a list of measured and predicted phases of these elements, in the same method. Most of those were relaxed by a learned potential and then loosely by DFT, which in a few left the potential's cell as it was.", "In our tests the cohesive energies of 22 transition metals missed by 0.4 eV per atom on average, and a compound carries its elements' errors in proportion.", "The states at the Fermi level are averaged over about 0.1 eV.", "Our list of phases has no other structure of this formula, so none was compared.", "r²SCAN puts the magnetic metals Cr, Fe and Co too low in energy beside many of their compounds, so one that has been made can seem unstable, most of all where that element is among its competing phases. In our tests, the formation energies of CoSb, Co₂P, Zr₂Co, HfCo₂, FeGe, FeSi and Cr₃Si lay about 0.1 to 0.2 eV per atom above measured ones, but those of Pt's alloys with Cr or Fe (CrPt₃, FePt, FePt₃ and Fe₃Pt) lay about as far below."], "values": {"formation_energy_eV_per_atom": -0.656, "energy_above_hull_meV_per_atom": 3, "cohesive_energy_eV_per_atom": 5.08, "band_gap_eV": 0.0, "states_at_fermi_level_per_eV_per_atom": 0.44, "unenhanced_sommerfeld_coefficient_mJ_per_K2_per_mol_of_atoms": 1.04, "density_g_per_cm3": 6.83, "volume_Å3_per_atom": 14.96, "magnetic_order": "none", "dimensions_of_bonding": 3, "is_polar": true, "nearest_neighbours_Å": {"Co–Si": 2.24, "Co–Ge": 2.33, "Y–Ge": 3.02}, "neighbours": {"Y": "4 Ge at 3.02 Å, 4 Si at 3.04 Å and 8 Co (4 at 3.09 and 4 at 3.20 Å)", "Co": "2 Si at 2.24 Å, 2 Ge at 2.33 Å, 4 Co at 2.75 Å and 4 Y (2 at 3.09 and 2 at 3.20 Å)", "Ge": "4 Co at 2.33 Å, 1 Si at 2.56 Å and 4 Y at 3.02 Å", "Si": "4 Co at 2.24 Å, 1 Ge at 2.56 Å and 4 Y at 3.04 Å"}, "shortest_distances_of_other_pairs_Å": {"Y–Y": 3.88, "Ge–Ge": 3.88, "Si–Si": 3.88}, "lowest_mixture_of_other_formulas": [{"formula": "YCo2Ge2", "space_group": "I4/mmm", "share_of_atoms": 0.5, "formation_energy_eV_per_atom": -0.557, "structure_is_from": "the Materials Project"}, {"formula": "YCo2Si2", "space_group": "I4/mmm", "share_of_atoms": 0.5, "formation_energy_eV_per_atom": -0.76, "structure_is_from": "the Materials Project"}], "energy_above_that_mixture_meV_per_atom": 3}, "structure": {"cell": {"a": 3.884, "c": 9.915}, "sites": [["Y", "2a", 0, 0, 0], ["Co", "4b", 0, 0.5, 0.243], ["Ge", "2a", 0, 0, 0.3725], ["Si", "2a", 0, 0, 0.6304]], "relaxed_in": "r²SCAN", "before_relaxation": {"source": "a calculated one from the Open Quantum Materials Database", "space_group": "I4mm", "cell": {"a": 3.922, "c": 9.916}, "sites": [["Y", "2a", 0, 0, 0], ["Co", "4b", 0, 0.5, 0.2438], ["Ge", "2a", 0, 0, 0.3742], ["Si", "2a", 0, 0, 0.6308]]}}, "notes_on_the_results": {"notes": ["The formation energy is relative to hcp Y (ferromagnetic in r²SCAN, unlike the real metal; the moments lower it by about 40 meV per atom), ferromagnetic fcc Co (lower in r²SCAN than its usual form), diamond Ge and diamond Si.", "The relaxed crystal is itself among the listed phases, one from OQMD.", "No lower state came from starting with parallel or opposed spins."]}, "run_times": {"relaxation_and_ground_state": ["The learned potential PET-OMat, first guess at the structure, which DFT may not use (5 atoms): 8 s on 4 vCPUs (AMD EPYC).", "r²SCAN single point, 11 runs: from 8 s (5 atoms, 512 k-points, light settings) to 52 s (10 atoms, 256 k-points, spin-polarised, light settings) on 4 vCPUs (AMD EPYC), summing to 4.9 min.", "r²SCAN relaxation (5 atoms, 512 k-points, 5 steps): 14 s on 4 vCPUs (AMD EPYC).", "r²SCAN single point with band energies (5 atoms, 576 k-points, bands at 284 k-points): 18 s on 4 vCPUs (AMD EPYC).", "Together these used 22 vCPU-minutes."]}}